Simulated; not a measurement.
{"formula": "LaInS3", "space_group": "Pnma", "property": "point defect", "of": {"defect": "interstitial In"}, "method": {"name": "r²SCAN supercell at one k-point, searched from several starting structures in PBEsol, corrected for its size, and set against HSE06's band edges", "program": "VASP 6.6.1, with our DFT code for the band edges and the permittivity, and pydefect 0.10.1 for the correction"}, "notes": ["Charges from +3 to +1 were calculated, in a supercell of 80 atoms whose images lie 11.4 Å apart. There, at one mean-value k-point, away from Γ, VASP relaxed eight defect structures with PBEsol, and then, with r²SCAN, the best at each charge that the defect held. A relaxation stops, often at its first step in the second functional, once it is predicted to gain under 4 meV more in the first or 8 meV in the second, and that gain is counted. One that runs out of steps may have up to 50 meV left. The size correction (after Kumagai and Oba) uses a static permittivity of 24 to 25 by axis.", "Only its likeliest places were calculated, so a lower one may have been missed. Only the nearest neighbours are listed, so longer bonds may be left out.", "The remaining notes are on the crystal's structure and ground state.", "The gap in r²SCAN is typically 20 to 30% too narrow, by our tests."], "caution": "Some of these results are doubtful; see the notes after them.", "values": {"host_band_gap_eV": 1.79, "stable_charges": [3, 1], "further_charges_may_be_stable": true, "transition_levels": [{"charges": "+3/+1", "above_valence_band_eV": 1.11, "below_conduction_band_eV": 0.68}], "formation_energy_with_fermi_level_at_valence_band_top_eV": {"+3": -0.23, "+1": 1.99}, "formation_energy_with_fermi_level_in_mid_gap_eV": 2.45, "growth_for_these_energies": {"favours_the_defect": "most", "chemical_potentials_from_elements_at_0_K_eV": {"In": -0.34}, "in_equilibrium_with": ["the phases into which the crystal would decompose, in its place", "solid La₃In₅S₁₂ from Alexandria", "solid La₃InS₆ from the Materials Project", "solid InS from the Materials Project"]}, "opposite_growth": {"chemical_potentials_from_elements_at_0_K_eV": {"In": -1.58}, "in_equilibrium_with": ["the phases into which the crystal would decompose, in its place", "solid La₃InS₆ from the Materials Project", "solid LaS₂ from the Materials Project"], "adds_to_formation_energy_eV": 1.24}}, "structure": {"cell": {"a": 8.061, "b": 4.034, "c": 13.656}, "sites": [["La", "4c", 0.0942, 0.25, 0.1692], ["In", "4c", 0.3387, 0.25, 0.9414], ["S", "4c", 0.1824, 0.25, 0.783], ["S", "4c", 0.3491, 0.25, 0.5118], ["S", "4c", 0.4756, 0.25, 0.1151]], "relaxed_in": "r²SCAN", "starting_structure": "a calculated one from the Open Quantum Materials Database"}, "ground_state": {"method": "r²SCAN", "program": "our DFT code", "energy_above_hull_meV_per_atom": 20, "magnetic_order": "none"}, "notes_on_the_results": {"notes": ["Aligned by the mean electrostatic potential, HSE06's valence-band top lies 0.33 eV below r²SCAN's, and its conduction-band bottom 0.12 eV above r²SCAN's, whose gap is 1.34 eV with the supercell's settings. Unless it is said below, a deep level stays put while those edges move, so its depth changes by that edge's shift.", "The level (+3/+1) is where those two charges cross, but the charge +2 may be stable between them, since the search for a trapped electron found only one that has at most a quarter of its orbital on any one atom, and whose depth this method can't give. Such a carrier can still be a small polaron that one atom shares with its neighbours. By r²SCAN or r²SCAN+rVV10, with the self-interaction taken out, most that we examined had over two thirds of their orbital on seven atoms. The charge of +1 may not be stable at all, since the state at a charge of +2 may lie lower. It isn't known whether the defect can turn negative.", "At a charge of +3, it has 5 S at 2.40 to 2.82 Å, and one In atom has moved 1.0 Å away from it. At a charge of +1, it has 4 S at 2.49 to 2.56 Å and 1 In at 2.60 Å, and one In atom has moved 0.7 Å away from it.", "These energies put the crystal 20 meV per atom above its competing phases of other formulas, which is within the functional's error, so it is taken as level with them, which narrows the chemical potentials' range or fixes them. From its element at 0 K, whatever else that would form, it costs 0.35 eV less.", "Much of the conduction-band bottom lies on La, whose 4f levels r²SCAN misplaces, so the defect's levels are less sure than usual.", "These further numbers aren't settled. A state at a charge of +2 isn't counted, since a carrier might trap itself more deeply. If it is counted, then by r²SCAN's own states, at +3, +2 and +1, the metastable (+3/+2) lies 0.65 eV below the conduction-band bottom. At a charge of +2 the search for a trapped electron found one that is bound by 0.77 eV, but only 18% of it lies on its leading atom. The distortion that traps the electron costs 0.59 eV, so that its light would peak at 0.43 eV. With a calculated band mass of 0.57 free-electron masses, a hydrogen-like model would bind the electron at a charge of 0 by roughly 0.013 eV.", "No charge more negative than +1 was calculated. The defect may rearrange again to take more carriers, so which of those are stable isn't known.", "These numbers aren't settled, and are only for information. With the Fermi level at the valence-band top, the formation energy came out at 3.77 eV or less at a charge of 0. A bound isn't a run's energy, but that of the next charge with a weakly bound carrier added.", "With the Fermi level less than 0.08 eV above the valence-band top its energy is below zero, so it would form until it had pushed the Fermi level back."], "on_the_method": {"known_error": "This sort of defect wasn't checked systematically, but donors' levels deeper than 0.1 eV were 0.4 eV from measured ones on average, and anion vacancies' 0.6 eV; formation energies were 0.5 eV off for Schottky and Frenkel pairs, nearly all in halides, and a like calculation of neutral oxygen vacancies was 0.8 eV off."}}, "run_times": {"this_property": ["Our DFT code, r²SCAN single point (20 atoms, 24 k-points): 8 s on 4 vCPUs (AMD EPYC 9R45).", "Our DFT code, HSE06 single point with band energies (20 atoms, 32 k-points, bands at 2 k-points): 3.7 min on 32 vCPUs (Intel Xeon).", "Our DFT code, r²SCAN single point with band energies (20 atoms, 48 k-points, bands at 4 k-points): 32 s on 4 vCPUs (Intel Xeon Platinum 8488C).", "Our DFT code, r²SCAN DFPT Γ-point phonons, permittivity and Born charges with their ground state (20 atoms, 36 k-points, further k-points of its own for the field's response): 98 s on 16 vCPUs (AMD EPYC).", "pydefect, finite-size charge corrections, 16 runs: 2 to 6 s each on 4 vCPUs, summing to 45 s.", "Its runs, timed or not, include those on the perfect crystal, and any on an element, but not those behind its hull of competing phases."]}}